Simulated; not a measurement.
{"material": "amorphous SiO₂/largely crystalline HfO₂ with an oxide layer of 50% B and 50% Ca", "family": "dipole layers between amorphous silica and largely crystalline hafnia", "design": {"dopant": "Ca", "codopant": "B", "share": 50}, "added_cations_1e14_per_cm2": {"B": 3.63, "Ca": 3.63}, "method": "Learned potentials made this structure. NEP89 quenched the two films, and PET-MAD relaxed them, and then, with every mass set to 25 u, melted the middle of the stack at 5000 K, held it at 3200 K for 4.5 ps, cooled it to 1400 K in 9 ps and then to 100 K, and relaxed it. r²SCAN at 500 eV (PAW, Γ point, dipole correction) then relaxed it for up to 12 steps, towards 0.12 eV/Å. Atoms tagged 0 stayed where the potentials put them, and those tagged 2 moved as one body. The undoped stacks' and crystalline oxides' values were calculated beforehand in the DFT code, with the same PAW files. A threshold shift is the vacuum step of a blank, which is the same stack with a layer of HfO₂, less this stack's.", "check_against_measurements": "This method missed its check: for six elements, differences between mean shifts were 0.32 V off, where 0.25 was allowed and predicting no change gives 0.44. That supports a large change's direction, and not its size. The other quantities are unchecked. No measured shift was compared for B. No measured shift was compared for Ca.", "limits": "There is no silicon channel, gate metal or fixed charge, and the layer was put at the interface by hand. The potentials have no explicit long-range electrostatics. PET-MAD's energies favour large dipoles more than r²SCAN's do, so it probably exaggerates differences between layers. The slab's free faces can set its gap. The melt's height is fixed by an assumed volume for each oxide, which the added thickness mostly repeats.", "note": "This is one small glass. Its step scatters from glass to glass by 0.6 to 1.2 V, depending on the layer, so only the mean of many is a prediction. A state's shares are as the DFT code divides it among the atoms, and another division would give other shares.", "zero_of_the_shifts": "The blank only adds HfO₂ to HfO₂, which should shift nothing, yet its vacuum step lies 0.26 ± 0.05 V from that of the stack with no layer, for an unknown cause. So the zero of these shifts is unsure by about that much, and those from the blank were mostly more negative than the measured ones.", "threshold_shift_of_all_cells_V": {"mean": -0.657, "standard_error": 0.076, "cells": 128, "mean_from_the_stack_with_no_layer": -0.392}, "r2SCAN": {"vacuum_step_hafnia_less_silica_eV": -1.016, "slab_gap_eV": 3.885, "highest_filled_state_shares": {"Si": 0.04, "O": 0.94, "Hf": 0.01, "Ca": 0.01, "B": 0.0}, "lowest_empty_state_shares": {"Si": 0.0, "O": 0.4, "Hf": 0.6, "Ca": 0.0, "B": 0.0}, "threshold_shift_V": -1.066, "largest_force_left_eV_per_angstrom": 0.084, "dopants": {"B": {"effective_coordination_number": 2.96, "oxygen_bond_angstrom": 1.373, "share_of_its_oxygens_on_Si": 0.5, "share_of_its_oxygens_on_Hf": 0.5}, "Ca": {"effective_coordination_number": 4.95, "oxygen_bond_angstrom": 2.34, "share_of_its_oxygens_on_Si": 0.79, "share_of_its_oxygens_on_Hf": 0.37}}, "Si_O_Si_bridges": 41, "oxygens_on_one_Si": 14, "O_O_bonds": 0}, "structure_from_the_learned_potentials": {"cell_angstrom": [10.5, 10.5, 29.0], "elements": "Si Si Si O O Si O Si O O O O O Si O Si O Si O O O Si O O Si O O O O O Si Si Si O Si Si O Si O O O O Si O Si O O O O O Si Si O O O Si Si O O O Si O O Si O O O O O O O O Hf O O O Hf O O O O O O O O O O O Hf Hf O O O O Hf O Hf Hf Hf Hf Hf O O O O Hf O Hf O Hf Hf O O O O Hf O O Hf O Hf Hf Hf O O Hf Hf O Hf Hf O O O O Hf O O O O O O O O O O Ca O Ca B Ca O O O O B O O O B B Ca O", "tags": "100000100111101010100010000011111100110000011010001111111110111101101000122212212212222111111221112121211212122211211122211221112212212111221221111111111111111111", "positions_angstrom": [[4.921, 5.308, 13.576], [4.351, 6.326, 9.026], [2.448, 8.462, 8.177], [2.838, 4.144, 6.337], [7.627, 9.33, 5.479], [5.653, 1.527, 7.926], [5.201, 0.739, 9.283], [7.677, 0.293, 6.174], [6.146, 0.677, 6.607], [4.077, 8.494, 15.781], [6.906, 8.078, 11.996], [3.999, 6.114, 10.569], [4.786, 8.508, 13.501], [7.079, 5.138, 6.279], [8.614, 10.362, 12.242], [1.261, 4.443, 6.587], [2.114, 4.348, 10.57], [0.442, 7.311, 6.528], [4.702, 9.057, 10.783], [1.574, 8.473, 6.794], [0.241, 3.421, 5.786], [9.214, 2.897, 6.102], [7.927, 3.395, 11.984], [8.537, 1.519, 5.443], [8.112, 7.9, 6.109], [5.745, 7.101, 8.868], [7.882, 7.853, 7.73], [10.353, 6.924, 7.979], [9.918, 4.05, 10.319], [0.592, 10.489, 11.341], [0.064, 7.654, 9.484], [9.564, 10.244, 10.915], [7.369, 6.534, 11.802], [0.426, 6.31, 10.296], [7.291, 6.694, 8.719], [4.309, 4.074, 7.016], [5.844, 0.137, 12.474], [8.87, 0.071, 13.876], [3.362, 9.729, 8.525], [4.557, 2.524, 7.328], [8.149, 4.062, 5.718], [8.451, 0.153, 7.592], [8.473, 1.536, 8.46], [9.517, 8.742, 10.159], [4.033, 10.256, 9.9], [7.405, 5.312, 7.871], [1.423, 8.508, 9.409], [3.285, 7.091, 8.091], [7.002, 2.208, 8.53], [9.685, 7.836, 5.675], [5.605, 9.083, 12.169], [9.24, 4.261, 11.778], [7.773, 6.399, 10.217], [3.55, 5.042, 12.797], [10.398, 3.909, 12.886], [9.923, 2.346, 15.195], [1.931, 0.688, 11.983], [8.956, 0.956, 9.922], [2.564, 0.14, 13.337], [4.376, 4.826, 8.45], [3.602, 4.617, 11.187], [6.202, 5.688, 12.607], [1.469, 2.265, 12.121], [0.779, 4.781, 9.791], [0.984, 4.418, 8.207], [3.037, 0.643, 10.774], [4.665, 3.462, 11.036], [9.368, 2.627, 7.7], [8.781, 1.743, 14.164], [7.318, 6.586, 5.545], [1.026, 5.926, 5.949], [5.529, 4.662, 6.09], [1.364, 9.926, 19.386], [3.805, 6.412, 21.735], [6.292, 1.166, 23.494], [3.805, 9.912, 21.736], [6.478, 2.884, 19.36], [6.334, 6.413, 21.537], [1.087, 6.408, 21.558], [10.384, 8.119, 19.886], [6.291, 4.664, 23.491], [3.492, 1.159, 23.554], [5.19, 1.195, 19.805], [8.732, 8.16, 23.557], [1.046, 4.659, 23.514], [6.292, 8.169, 23.487], [9.061, 2.906, 21.742], [7.625, 4.852, 19.161], [6.5, 9.903, 19.366], [3.825, 8.179, 17.989], [5.087, 8.146, 19.816], [2.397, 1.427, 19.141], [3.232, 4.684, 16.538], [6.334, 9.92, 21.533], [2.343, 6.41, 23.137], [9.45, 3.816, 15.642], [1.053, 6.46, 19.395], [8.835, 4.512, 17.519], [10.179, 1.157, 22.037], [9.224, 1.209, 18.188], [7.584, 9.911, 23.122], [5.116, 6.404, 17.752], [1.088, 9.911, 21.556], [7.841, 2.694, 17.803], [2.243, 4.63, 18.73], [2.343, 2.908, 23.137], [5.426, 4.088, 14.543], [10.176, 4.657, 22.04], [7.56, 8.055, 19.204], [7.584, 6.41, 23.124], [2.343, 9.91, 23.138], [9.061, 9.908, 21.74], [9.971, 6.324, 17.939], [7.631, 10.054, 14.905], [6.336, 2.909, 21.534], [1.154, 3.025, 19.484], [2.314, 6.634, 17.612], [7.706, 1.002, 19.611], [7.584, 2.907, 23.123], [3.492, 8.16, 23.554], [4.923, 4.662, 22.018], [5.233, 4.638, 16.549], [6.244, 6.306, 19.449], [1.089, 2.904, 21.555], [3.807, 2.911, 21.738], [9.168, 8.196, 18.054], [3.964, 1.089, 17.877], [5.181, 2.96, 17.739], [4.922, 8.164, 22.016], [4.924, 1.162, 22.017], [2.613, 9.847, 17.743], [1.048, 8.161, 23.514], [8.73, 4.657, 23.555], [10.286, 3.068, 18.109], [10.177, 8.16, 22.039], [5.225, 4.606, 19.952], [10.47, 1.167, 19.889], [10.385, 9.828, 18.036], [1.048, 1.161, 23.514], [8.734, 1.156, 23.556], [0.067, 4.743, 20.039], [9.062, 6.409, 21.745], [3.49, 4.661, 23.552], [10.246, 9.954, 14.289], [7.233, 5.046, 16.4], [1.51, 0.106, 15.424], [5.156, 9.892, 17.883], [6.319, 2.054, 11.202], [7.948, 9.443, 16.11], [7.743, 4.249, 14.222], [0.855, 2.382, 14.394], [10.141, 1.269, 16.35], [3.536, 1.27, 16.037], [8.727, 5.788, 12.387], [4.521, 7.83, 14.706], [7.878, 10.109, 17.382], [4.762, 6.46, 14.744], [8.398, 8.169, 16.198], [2.626, 5.282, 17.55], [0.779, 2.871, 13.101], [4.587, 0.236, 14.407], [2.406, 8.135, 19.563]]}, "structure_after_r2SCAN": {"cell_angstrom": [10.5, 10.5, 29.0], "elements": "Si Si Si O O Si O Si O O O O O Si O Si O Si O O O Si O O Si O O O O O Si Si Si O Si Si O Si O O O O Si O Si O O O O O Si Si O O O Si Si O O O Si O O Si O O O O O O O O Hf O O O Hf O O O O O O O O O O O Hf Hf O O O O Hf O Hf Hf Hf Hf Hf O O O O Hf O Hf O Hf Hf O O O O Hf O O Hf O Hf Hf Hf O O Hf Hf O Hf Hf O O O O Hf O O O O O O O O O O Ca O Ca B Ca O O O O B O O O B B Ca O", "tags": "100000100111101010100010000011111100110000011010001111111110111101101000122212212212222111111221112121211212122211211122211221112212212111221221111111111111111111", "positions_angstrom": [[4.881, 5.273, 13.488], [4.351, 6.326, 9.026], [2.448, 8.462, 8.177], [2.838, 4.144, 6.337], [7.627, 9.33, 5.479], [5.653, 1.527, 7.926], [5.213, 0.728, 9.277], [7.677, 0.293, 6.174], [6.146, 0.677, 6.607], [4.022, 8.479, 15.653], [6.923, 8.051, 11.984], [3.96, 6.102, 10.555], [4.756, 8.448, 13.398], [7.079, 5.138, 6.279], [8.59, 10.328, 12.172], [1.261, 4.443, 6.587], [2.076, 4.318, 10.55], [0.442, 7.311, 6.528], [4.729, 9.01, 10.721], [1.574, 8.473, 6.794], [0.241, 3.421, 5.786], [9.214, 2.897, 6.102], [7.902, 3.358, 11.916], [8.537, 1.519, 5.443], [8.112, 7.9, 6.109], [5.745, 7.101, 8.868], [7.882, 7.853, 7.73], [10.353, 6.924, 7.979], [9.872, 4.044, 10.26], [0.589, 10.463, 11.301], [0.069, 7.639, 9.481], [9.564, 10.227, 10.872], [7.366, 6.504, 11.782], [0.412, 6.296, 10.297], [7.291, 6.694, 8.719], [4.309, 4.074, 7.016], [5.826, 0.104, 12.412], [8.813, 0.044, 13.799], [3.362, 9.729, 8.525], [4.557, 2.524, 7.328], [8.149, 4.062, 5.718], [8.451, 0.153, 7.592], [8.473, 1.536, 8.46], [9.511, 8.732, 10.118], [4.053, 10.234, 9.888], [7.405, 5.312, 7.871], [1.433, 8.483, 9.415], [3.285, 7.091, 8.091], [7.002, 2.208, 8.53], [9.685, 7.836, 5.675], [5.614, 9.046, 12.114], [9.214, 4.228, 11.729], [7.787, 6.386, 10.205], [3.487, 5.025, 12.754], [10.396, 3.864, 12.797], [9.885, 2.335, 15.09], [1.927, 0.645, 11.946], [8.979, 0.958, 9.903], [2.52, 0.057, 13.296], [4.376, 4.826, 8.45], [3.557, 4.598, 11.152], [6.161, 5.655, 12.522], [1.499, 2.229, 12.068], [0.749, 4.77, 9.778], [0.984, 4.418, 8.207], [3.059, 0.608, 10.766], [4.629, 3.45, 11.012], [9.368, 2.627, 7.7], [8.755, 1.718, 14.055], [7.318, 6.586, 5.545], [1.026, 5.926, 5.949], [5.529, 4.662, 6.09], [1.272, 9.941, 19.232], [3.731, 6.439, 21.577], [6.218, 1.193, 23.336], [3.731, 9.938, 21.578], [6.386, 2.913, 19.209], [6.26, 6.439, 21.379], [1.013, 6.435, 21.4], [10.301, 8.129, 19.73], [6.217, 4.69, 23.333], [3.418, 1.185, 23.397], [5.099, 1.216, 19.647], [8.658, 8.187, 23.399], [0.972, 4.686, 23.356], [6.218, 8.195, 23.329], [8.987, 2.932, 21.584], [7.546, 4.881, 19.016], [6.414, 9.927, 19.212], [3.747, 8.191, 17.86], [5.007, 8.172, 19.661], [2.297, 1.45, 18.97], [3.145, 4.709, 16.355], [6.26, 9.946, 21.375], [2.27, 6.436, 22.98], [9.39, 3.801, 15.523], [0.968, 6.473, 19.231], [8.762, 4.524, 17.388], [10.105, 1.184, 21.879], [9.128, 1.228, 18.063], [7.511, 9.937, 22.964], [5.039, 6.422, 17.612], [1.014, 9.937, 21.398], [7.751, 2.712, 17.67], [2.128, 4.63, 18.533], [2.269, 2.934, 22.979], [5.368, 4.04, 14.435], [10.102, 4.684, 21.882], [7.483, 8.076, 19.061], [7.51, 6.437, 22.966], [2.269, 9.936, 22.98], [8.987, 9.935, 21.582], [9.885, 6.349, 17.776], [7.526, 10.068, 14.782], [6.262, 2.935, 21.376], [1.064, 3.047, 19.332], [2.246, 6.655, 17.466], [7.615, 1.014, 19.478], [7.51, 2.933, 22.965], [3.418, 8.186, 23.396], [4.849, 4.688, 21.86], [5.149, 4.669, 16.416], [6.172, 6.331, 19.302], [1.015, 2.93, 21.397], [3.733, 2.937, 21.58], [9.082, 8.207, 17.906], [3.882, 1.108, 17.735], [5.094, 2.981, 17.594], [4.848, 8.19, 21.858], [4.85, 1.188, 21.859], [2.529, 9.857, 17.596], [0.974, 8.188, 23.356], [8.656, 4.683, 23.397], [10.182, 3.076, 17.98], [10.103, 8.186, 21.882], [5.141, 4.635, 19.793], [10.39, 1.179, 19.738], [10.295, 9.825, 17.885], [0.974, 1.188, 23.356], [8.66, 1.183, 23.398], [-0.021, 4.772, 19.876], [8.988, 6.436, 21.587], [3.417, 4.688, 23.394], [10.157, 9.896, 14.259], [7.156, 5.035, 16.268], [1.448, 0.048, 15.352], [5.078, 9.915, 17.721], [6.277, 2.042, 11.168], [7.829, 9.447, 15.986], [7.665, 4.179, 14.133], [0.831, 2.354, 14.322], [10.082, 1.267, 16.25], [3.483, 1.271, 15.894], [8.7, 5.734, 12.374], [4.486, 7.791, 14.605], [7.783, 10.129, 17.242], [4.749, 6.425, 14.661], [8.236, 8.161, 16.073], [2.533, 5.299, 17.369], [0.78, 2.835, 13.027], [4.543, 0.164, 14.34], [2.324, 8.156, 19.425]]}, "run_times": ["melt and quench of 2 cells with the learned potential PET-MAD, 64 runs (162 atoms): 2,116 to 6,489 s each on 4 vCPUs (AMD EPYC, Intel Xeon).", "r²SCAN relaxation, 128 runs (162 atoms): 113 to 1,052 s each on 16 vCPUs (AMD EPYC, Intel Xeon).", "HSE06 single point, 4 runs (162 atoms): 430 to 796 s each on 16 vCPUs (AMD EPYC, Intel Xeon)."]}